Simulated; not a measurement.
{"formula": "Sc4Pd2AgAu", "space_group": "R-3m", "property": "orbital make-up of the electronic states", "method": {"name": "r²SCAN, with Löwdin's projections of the states", "program": "our DFT code", "known_error": "In our tests on 61 crystals, our DFT code and VASP agreed within 0.05 eV on a centre and 1 point on a share nine times in ten, but another choice of orbitals often changes a share by 10 to 60% of itself, and typically moves a centre by 0.1 eV, or by 0.3 for an early metal's d and 0.7 for a metal's p."}, "notes": ["Our DFT code projects the states on free atoms' orbitals, made orthogonal by Löwdin's method, and our own script averages over energy, so counts and shares are approximate.", "A shell's centre is the mean energy of the middle 80% of its filled states, over all its element's atoms, and its marks are the means around their 10% and 90% points. Its count includes its share of the bonds, so a formally empty shell has one too.", "Energies are from the Fermi level, and states are counted down to −12 eV, or −17 for Sc 3d. A shell may have gaps between its marks, so its centre is a mean and needn't be a level. Weight in a distant band can pull a mark far out, and the centre too.", "Densities of states are of both spins, and are converged to about 5%, except beside narrow peaks and in dips. Those at the Fermi level are averaged over about 0.1 eV, so beside a steep edge they take in its tail.", "The rest of the states lies in shells that aren't named, such as most elements' outer s, or in no orbital, as between the atoms. Most metals' empty p shells aren't projected on, so their neighbours' counts and shares take in part of that weight.", "The d shell of Sc is wide enough to take in part of the neighbours' states, so its weight in the filled states and at the Fermi level can be too high.", "These states are calculated without spin–orbit coupling, which would split Au 5d."], "structure": {"cell": {"a": 4.73, "c": 23.212}, "sites": [["Sc", "6c", 0, 0, 0.126], ["Sc", "6c", 0, 0, 0.376], ["Pd", "6c", 0, 0, 0.2527], ["Ag", "3a", 0, 0, 0], ["Au", "3b", 0, 0, 0.5]], "relaxed_in": "r²SCAN", "starting_structure": "a calculated one from the Alexandria database"}, "values": {"filled_shells": {"Sc 3d": {"electrons_per_atom": 1.8, "centre_eV": -2.24, "lower_mark_eV": -5.5, "upper_mark_eV": -0.2}, "Pd 4d": {"electrons_per_atom": 9.3, "centre_eV": -3.47, "lower_mark_eV": -4.4, "upper_mark_eV": -2.6}, "Ag 4d": {"electrons_per_atom": 9.7, "centre_eV": -5.58, "lower_mark_eV": -5.8, "upper_mark_eV": -4.8}, "Au 5d": {"electrons_per_atom": 9.6, "centre_eV": -5.49, "lower_mark_eV": -5.8, "upper_mark_eV": -4.4}}, "states_at_the_fermi_level_per_eV_per_atom": 0.73, "mean_states_per_eV_per_atom_in_ranges_from_the_fermi_level": {"−1.5 to 0 eV": 0.5, "−0.3 to 0 eV": 0.64, "0 to 0.3 eV": 0.73, "0 to 1.5 eV": 1.16}, "shares_at_the_fermi_level_percent": {"Sc 3d": 58, "Pd 4d": 7, "Au 5d": 2, "Ag 4d": 1, "the rest": 31}, "states_at_the_fermi_level_per_eV_per_atom_of_its_element": {"Sc 3d": 0.84, "Pd 4d": 0.22, "Ag 4d": 0.072, "Au 5d": 0.12}}, "ground_state": {"method": "r²SCAN", "program": "our DFT code", "energy_above_hull_meV_per_atom": 23, "magnetic_order": "none"}, "notes_on_the_results": {"notes": ["Within 1.5 eV of the Fermi level the density of states, per eV and atom and averaged over about 0.1 eV, is highest (2.00) at +0.85 eV. It stays above half of that from +0.48 to +1.03 eV. Within 1.5 eV of the Fermi level it is lowest (0.31) at −1.25 eV."]}, "run_times": {"this_property": ["Our DFT code, r²SCAN single point with density of states (8 atoms, 9×9×9 k-mesh, 16×16×16 k-mesh for the density of states): 27 s on 16 vCPUs (AMD EPYC)."]}}